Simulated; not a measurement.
{"material": "amorphous SiO₂/largely crystalline HfO₂ with an oxide layer of Tl, at 10.9×10¹⁴ cations/cm²", "family": "thinner and thicker dipole layers between amorphous silica and largely crystalline hafnia", "design": {"dopant": "Tl", "codopant": null, "share": 50, "cations": 12}, "added_cations_1e14_per_cm2": {"Tl": 10.88}, "method": "Learned potentials made this structure. NEP89 quenched the two films, and PET-MAD relaxed them, and then, with every mass set to 25 u, melted the middle of the stack at 5000 K, held it at 3200 K for 4.5 ps, cooled it to 1400 K in 9 ps and then to 100 K, and relaxed it. r²SCAN at 500 eV (PAW, Γ point, dipole correction) then relaxed it for up to 12 steps, towards 0.12 eV/Å. Atoms tagged 0 stayed where the potentials put them, and those tagged 2 moved as one body. The undoped stacks' and crystalline oxides' values were calculated beforehand in the DFT code, with the same PAW files. A threshold shift is the vacuum step of a blank, which is the same stack with a layer of HfO₂, less this stack's. The blank's layer has as many cations as this one. What HSE06 adds to the blank is taken from a blank with eight. No cell was tested for whether bonds still join the silica to the hafnia.", "check_against_measurements": "At this dose the method failed its check. With La, Al and Y, mean shifts from the blank were 0.37 V off, where predicting no shift gives 0.29, though the three came out in the measured order. From the stack with no layer, which wasn't the check's zero, they were 0.20 V off. The measured values were interpolated or scaled from other doses, and the other elements and quantities are unchecked at this one. No measured shift was compared for Tl.", "limits": "There is no silicon channel, gate metal or fixed charge, and the layer was put at the interface by hand. The potentials have no explicit long-range electrostatics. PET-MAD's energies favour large dipoles more than r²SCAN's do, so it probably exaggerates differences between layers. The slab's free faces can set its gap. The melt's height is fixed by an assumed volume for each oxide, which the added thickness mostly repeats.", "note": "This is one small glass. Its step scatters from glass to glass by 0.6 to 1.2 V, depending on the layer, so only the mean of many is a prediction. A state's shares are as the DFT code divides it among the atoms, and another division would give other shares.", "zero_of_the_shifts": "The blank only adds HfO₂ to HfO₂, which should shift nothing, yet its vacuum step lies 0.41 ± 0.05 V from that of the stack with no layer, for an unknown cause. So the zero of these shifts is unsure by about that much, and those from the blank were mostly more negative than the measured ones.", "threshold_shift_of_all_cells_V": {"mean": -1.462, "standard_error": 0.076, "cells": 119, "mean_from_the_stack_with_no_layer": -1.042}, "r2SCAN": {"vacuum_step_hafnia_less_silica_eV": 0.018, "slab_gap_eV": 2.565, "highest_filled_state_shares": {"O": 0.7, "Si": 0.02, "Hf": 0.02, "Tl": 0.27}, "lowest_empty_state_shares": {"O": 0.34, "Si": 0.03, "Hf": 0.0, "Tl": 0.62}, "threshold_shift_V": -1.364, "largest_force_left_eV_per_angstrom": 0.086, "dopants": {"Tl": {"effective_coordination_number": 2.9, "oxygen_bond_angstrom": 2.552, "share_of_its_oxygens_on_Si": 0.31, "share_of_its_oxygens_on_Hf": 0.69}}, "Si_O_Si_bridges": 47, "oxygens_on_one_Si": 3, "O_O_bonds": 0}, "HSE06_on_that_structure": {"vacuum_step_hafnia_less_silica_eV": -0.008, "slab_gap_eV": 3.213}, "structure_from_the_learned_potentials": {"cell_angstrom": [10.5, 10.5, 30.0], "elements": "O Si Si Si O O O Si O O O O O O O Si O O Si Si O O Si O O Si O O Si O Si O Si O Si O O O Si O O O O O Si Si O O O Si O O O O Si O O Si O O O O O Si O Si O Si Si Si O O O O Hf O O O Hf Hf O Hf O Hf Hf O O Hf O O O O Hf O O O O Hf Hf O O O Hf O O Hf O O O O Hf O Hf Hf O O Hf Hf Hf O O O O O O O O O Hf O O Hf Hf Hf Hf O O O O Hf O O O O Tl O Tl Tl Tl Tl Tl O O O Tl O Tl Tl O Tl Tl Tl", "tags": "000101011001010100111011011100010111100000010000100101010111101011000101121212111112222212121112122222221121222112121211212212111121221211222111111111111111111111", "positions_angstrom": [[7.743, 0.365, 5.36], [9.655, 6.299, 7.979], [7.18, 1.645, 6.235], [8.352, 6.855, 10.787], [1.966, 5.513, 5.562], [2.77, 3.874, 9.545], [10.245, 7.582, 7.194], [2.494, 9.472, 10.128], [2.129, 0.578, 10.55], [6.762, 8.245, 5.165], [7.498, 1.3, 7.813], [0.457, 2.857, 10.157], [8.402, 5.485, 7.328], [5.921, 9.475, 12.118], [0.429, 5.288, 7.9], [9.852, 0.454, 12.232], [3.124, 0.401, 6.586], [3.268, 7.054, 7.324], [1.209, 8.529, 12.374], [1.606, 3.886, 10.649], [6.883, 6.316, 10.488], [9.973, 4.476, 5.608], [5.302, 5.999, 10.866], [4.761, 6.986, 12.028], [5.882, 6.712, 7.153], [0.096, 5.69, 12.309], [8.287, 8.337, 11.403], [7.224, 10.218, 9.927], [1.796, 0.036, 7.456], [5.55, 1.588, 6.036], [4.544, 6.226, 7.911], [1.292, 8.552, 10.749], [3.195, 3.532, 8.003], [9.242, 6.77, 9.449], [0.98, 2.987, 13.343], [10.354, 1.848, 12.894], [0.198, 4.455, 13.353], [1.057, 1.199, 8.351], [6.973, 10.341, 8.362], [4.412, 6.795, 5.026], [4.245, 4.676, 7.528], [9.366, 8.758, 5.174], [4.045, 2.17, 8.111], [5.293, 4.437, 11.201], [7.913, 9.271, 5.754], [8.308, 4.665, 5.931], [7.144, 5.593, 5.127], [2.264, 9.379, 8.502], [1.752, 2.656, 14.66], [2.872, 6.86, 5.746], [5.365, 10.351, 8.004], [4.543, 6.419, 9.49], [7.734, 9.245, 7.403], [3.905, 9.173, 10.818], [6.051, 6.814, 5.541], [2.076, 3.2, 12.068], [7.751, 3.126, 5.905], [7.346, 9.668, 11.463], [10.04, 0.513, 10.602], [2.699, 8.726, 12.923], [0.584, 7.111, 12.897], [1.903, 3.441, 6.991], [9.038, 5.838, 11.864], [0.908, 4.65, 6.468], [1.002, 5.334, 10.994], [4.43, 8.586, 12.444], [0.64, 10.018, 6.485], [0.274, 8.526, 5.994], [4.538, 0.976, 7.154], [0.777, 1.285, 9.917], [1.712, 7.989, 5.356], [8.238, 0.227, 12.369], [5.928, 3.803, 21.222], [2.214, 5.795, 23.153], [7.217, 4.351, 19.759], [10.187, 2.3, 22.946], [0.873, 7.525, 21.173], [2.215, 9.296, 23.156], [4.834, 1.98, 20.954], [5.154, 6.007, 17.666], [4.819, 2.081, 15.849], [9.98, 5.852, 20.808], [3.556, 7.236, 18.114], [3.68, 9.294, 24.553], [6.345, 0.552, 23.451], [7.46, 2.303, 23.154], [4.932, 5.801, 22.969], [6.345, 7.55, 23.452], [8.934, 0.386, 20.56], [4.975, 0.548, 24.926], [3.634, 0.333, 20.695], [7.79, 4.052, 24.97], [10.105, 9.167, 20.706], [2.805, 1.586, 17.928], [0.856, 4.129, 21.22], [7.457, 9.301, 23.156], [0.518, 2.408, 19.208], [3.68, 2.294, 24.553], [8.937, 2.3, 24.534], [10.229, 7.55, 24.901], [7.789, 0.553, 24.969], [10.186, 5.799, 22.946], [3.679, 5.795, 24.551], [4.932, 9.3, 22.97], [3.364, 4.395, 18.013], [2.061, 0.836, 19.663], [2.532, 7.544, 24.969], [8.752, 7.552, 21.046], [2.532, 4.045, 24.969], [4.976, 7.546, 24.926], [1.1, 0.545, 23.434], [8.157, 2.521, 19.412], [1.836, 3.948, 19.328], [1.1, 4.045, 23.431], [7.758, 0.443, 17.489], [2.532, 0.544, 24.974], [4.489, 2.711, 17.633], [8.937, 5.799, 24.534], [9.735, 2.329, 20.826], [8.786, 4.167, 21.192], [10.23, 4.046, 24.902], [9.391, 8.604, 18.845], [10.228, 0.55, 24.902], [4.976, 4.048, 24.927], [6.791, 7.174, 17.338], [4.933, 2.302, 22.97], [6.306, 0.71, 21.368], [6.132, 6.18, 19.719], [1.684, 7.558, 18.592], [0.883, 5.754, 19.149], [2.215, 2.294, 23.155], [7.623, 7.566, 19.145], [1.1, 7.546, 23.431], [8.936, 9.299, 24.534], [7.233, 0.519, 19.387], [7.459, 5.8, 23.154], [1.338, 9.486, 19.256], [6.074, 4.129, 18.02], [7.79, 7.549, 24.968], [6.345, 4.051, 23.452], [10.185, 9.3, 22.946], [4.985, 5.701, 15.756], [0.795, 0.657, 21.295], [6.521, 9.155, 19.556], [9.91, 9.693, 16.706], [8.694, 5.682, 19.128], [4.368, 3.926, 14.192], [2.883, 7.068, 15.086], [7.437, 3.515, 10.476], [2.599, 0.566, 15.558], [3.865, 5.617, 20.884], [5.528, 1.694, 19.041], [0.865, 7.608, 16.891], [4.787, 8.567, 14.079], [4.416, 1.91, 11.368], [3.064, 2.778, 20.333], [8.711, 2.502, 16.929], [6.654, 7.115, 14.639], [0.202, 9.725, 12.869], [4.345, 8.67, 20.672], [9.611, 5.921, 16.528], [6.316, 0.119, 15.222]]}, "structure_after_r2SCAN": {"cell_angstrom": [10.5, 10.5, 30.0], "elements": "O Si Si Si O O O Si O O O O O O O Si O O Si Si O O Si O O Si O O Si O Si O Si O Si O O O Si O O O O O Si Si O O O Si O O O O Si O O Si O O O O O Si O Si O Si Si Si O O O O Hf O O O Hf Hf O Hf O Hf Hf O O Hf O O O O Hf O O O O Hf Hf O O O Hf O O Hf O O O O Hf O Hf Hf O O Hf Hf Hf O O O O O O O O O Hf O O Hf Hf Hf Hf O O O O Hf O O O O Tl O Tl Tl Tl Tl Tl O O O Tl O Tl Tl O Tl Tl Tl", "tags": "000101011001010100111011011100010111100000010000100101010111101011000101121212111112222212121112122222221121222112121211212212111121221211222111111111111111111111", "positions_angstrom": [[7.743, 0.365, 5.36], [9.655, 6.299, 7.979], [7.18, 1.645, 6.235], [8.358, 6.834, 10.792], [1.966, 5.513, 5.562], [2.759, 3.878, 9.535], [10.245, 7.582, 7.194], [2.498, 9.464, 10.135], [2.141, 0.57, 10.547], [6.762, 8.245, 5.165], [7.498, 1.3, 7.813], [0.456, 2.846, 10.148], [8.402, 5.485, 7.328], [5.925, 9.414, 12.102], [0.429, 5.288, 7.9], [9.858, 0.433, 12.227], [3.124, 0.401, 6.586], [3.268, 7.054, 7.324], [1.217, 8.51, 12.379], [1.602, 3.872, 10.646], [6.898, 6.267, 10.509], [9.973, 4.476, 5.608], [5.308, 5.963, 10.862], [4.745, 6.935, 12.014], [5.882, 6.712, 7.153], [0.114, 5.67, 12.316], [8.296, 8.322, 11.381], [7.225, 10.207, 9.924], [1.796, 0.036, 7.456], [5.55, 1.588, 6.036], [4.544, 6.226, 7.911], [1.289, 8.547, 10.752], [3.195, 3.532, 8.003], [9.238, 6.761, 9.444], [0.997, 2.957, 13.345], [10.359, 1.83, 12.885], [0.211, 4.427, 13.347], [1.057, 1.199, 8.351], [6.973, 10.341, 8.362], [4.412, 6.795, 5.026], [4.245, 4.676, 7.528], [9.366, 8.758, 5.174], [4.045, 2.17, 8.111], [5.285, 4.396, 11.167], [7.913, 9.271, 5.754], [8.308, 4.665, 5.931], [7.144, 5.593, 5.127], [2.264, 9.379, 8.502], [1.786, 2.622, 14.648], [2.872, 6.86, 5.746], [5.365, 10.351, 8.004], [4.572, 6.415, 9.482], [7.734, 9.245, 7.403], [3.903, 9.129, 10.811], [6.051, 6.814, 5.541], [2.078, 3.179, 12.056], [7.751, 3.126, 5.905], [7.347, 9.645, 11.463], [10.053, 0.492, 10.598], [2.712, 8.7, 12.914], [0.599, 7.09, 12.905], [1.903, 3.441, 6.991], [9.059, 5.82, 11.859], [0.908, 4.65, 6.468], [1.012, 5.324, 10.993], [4.434, 8.535, 12.441], [0.64, 10.018, 6.485], [0.274, 8.526, 5.994], [4.538, 0.976, 7.154], [0.789, 1.273, 9.923], [1.712, 7.989, 5.356], [8.241, 0.211, 12.356], [6.003, 3.748, 21.286], [2.282, 5.74, 23.206], [7.281, 4.28, 19.819], [10.255, 2.244, 22.999], [0.929, 7.472, 21.18], [2.283, 9.24, 23.208], [4.913, 1.896, 21.015], [5.213, 5.928, 17.708], [4.928, 2.103, 15.971], [10.016, 5.812, 20.87], [3.614, 7.132, 18.157], [3.749, 9.239, 24.606], [6.413, 0.496, 23.504], [7.528, 2.247, 23.206], [5.0, 5.745, 23.022], [6.413, 7.494, 23.504], [8.965, 0.38, 20.712], [5.044, 0.493, 24.978], [3.649, 0.293, 20.866], [7.859, 3.996, 25.023], [10.151, 9.172, 20.778], [2.967, 1.158, 17.899], [0.947, 4.056, 21.279], [7.526, 9.245, 23.209], [0.632, 2.335, 19.249], [3.748, 2.238, 24.606], [9.005, 2.244, 24.587], [10.298, 7.494, 24.953], [7.857, 0.497, 25.022], [10.254, 5.743, 22.999], [3.748, 5.739, 24.604], [5.0, 9.244, 23.023], [3.269, 4.233, 17.934], [2.146, 0.773, 19.708], [2.6, 7.488, 25.022], [8.816, 7.498, 21.09], [2.601, 3.989, 25.022], [5.044, 7.49, 24.979], [1.169, 0.489, 23.487], [8.247, 2.463, 19.437], [1.863, 3.936, 19.383], [1.169, 3.989, 23.484], [7.716, 0.395, 17.511], [2.6, 0.489, 25.027], [4.458, 2.568, 17.776], [9.005, 5.743, 24.586], [9.816, 2.273, 20.876], [8.857, 4.11, 21.242], [10.299, 3.991, 24.955], [9.242, 8.81, 18.958], [10.296, 0.494, 24.954], [5.044, 3.993, 24.98], [6.826, 7.098, 17.406], [5.001, 2.246, 23.023], [6.375, 0.642, 21.426], [6.167, 6.126, 19.816], [1.789, 7.502, 18.773], [0.885, 5.711, 19.188], [2.283, 2.238, 23.208], [7.63, 7.537, 19.219], [1.168, 7.49, 23.484], [9.004, 9.243, 24.586], [7.314, 0.412, 19.452], [7.528, 5.744, 23.207], [1.344, 9.427, 19.36], [6.037, 4.055, 18.137], [7.859, 7.494, 25.021], [6.413, 3.995, 23.505], [10.254, 9.244, 22.999], [5.005, 5.663, 15.789], [0.848, 0.608, 21.342], [6.474, 9.09, 19.647], [10.159, 9.851, 16.963], [8.717, 5.658, 19.189], [4.427, 3.846, 14.368], [2.942, 7.12, 15.174], [7.487, 3.476, 10.638], [2.73, 0.487, 15.483], [4.005, 5.512, 20.918], [5.629, 1.589, 19.122], [0.858, 7.668, 17.135], [4.793, 8.488, 14.069], [4.43, 1.979, 11.616], [3.227, 2.68, 20.115], [8.525, 2.506, 16.926], [6.672, 7.062, 14.636], [0.203, 9.702, 12.869], [4.361, 8.618, 20.77], [9.763, 5.908, 16.668], [6.364, 0.07, 15.384]]}, "run_times": ["melt and quench of 2 cells with the learned potential PET-MAD, 64 runs (162 atoms): 2,665 to 5,609 s each on 4 vCPUs (AMD EPYC, Intel Xeon).", "r²SCAN relaxation, 119 runs (162 atoms): 107 to 829 s each on 16 vCPUs (AMD EPYC, Intel Xeon).", "HSE06 single point, 4 runs (162 atoms): 426 to 900 s each on 16 vCPUs (AMD EPYC, Intel Xeon)."]}